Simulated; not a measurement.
{"formula": "CuGaSe2", "space_group": "I-42d", "property": "the electronic and static permittivities, Born charges and optical vibrations at Γ", "method": {"name": "the dielectric response, starting from the crystal as relaxed in r²SCANh", "program": "our DFT code", "as_run": ["Our DFT code calculated the response to a field and the vibrations at Γ by perturbation theory in r²SCANh, for the relaxed crystal. The force constants come from a coarser k-mesh than usual, and are corrected by the change that r²SCAN shows between the two."], "in_general": "Perturbation theory gives the electronic permittivity and, except in most magnets, the Born charges. Where it can't take the ground state's functional, another stands in. Harmonic vibrations give the ions' part. Against measurements, r²SCAN's electronic permittivity was typically 5% off (HSE06's 2%), at worst 31% high or 66% low, and the top frequency 3%. Across 120 crystals, r²SCAN's static permittivity was typically 4% off below 20, and 21% above. Our DFT code gives the electrons' response and force constants. A repeat uses VASP. Our own scripts take slopes where runs give only forces or Berry phases, impose symmetry and sum rules, find the modes, and apply Gonze and Lee's formulas."}, "notes": ["Our DFT code calculated the response to a field and the vibrations at Γ by perturbation theory in r²SCANh, for the relaxed crystal. The force constants come from a coarser k-mesh than usual, and are corrected by the change that r²SCAN shows between the two."], "caution": "Some of these results are doubtful; see the notes after them.", "values": {"electronic_permittivity": null, "static_permittivity": null, "refractive_index": null, "birefringence": null, "lowest_optical_vibration_at_Γ_in_cm⁻¹": null, "highest_vibration_at_Γ_without_the_longitudinal_shift_in_cm⁻¹": null, "highest_vibration_at_Γ_with_the_longitudinal_shift_in_cm⁻¹": null}, "structure": {"cell": {"a": 5.608, "c": 11.066}, "sites": [["Cu", "4a", 0, 0, 0], ["Ga", "4b", 0, 0, 0.5], ["Se", "8d", 0.2491, 0.25, 0.125]], "relaxed_in": "r²SCANh", "starting_structure": "a measured one from the Crystallography Open Database"}, "notes_on_the_results": {"notes": ["This tool's values are printed only as calculated, and are too unsure to count as results. The response to a field didn't converge with the k-points of our usual mesh, nor with those of a finer one.", "Electronic permittivity ε∞, with the ions held: 7.95 in the plane of a and b and 7.97 along c, with a mean of 7.96. Well below the gap and above the vibrations, the mean gives a refractive index of 2.821, and the birefringence is 0.003, with the higher index for a field along c.", "Born charges in e, as means over directions: Cu +0.88, Ga +2.69, Se −1.78 (principal values −2.57, −1.52 and −1.26).", "Static permittivity, with the ions free and the cell held: 10.0 in the plane of a and b and 10.7 along c, with a mean of 10.3. Of the 2.30 that the ions add to the mean, 0.61 comes from the vibration at 243 cm⁻¹ (kinetic energy 54% Se and 46% Ga), 0.48 from that at 246 cm⁻¹ (60% Se and 40% Ga) and 0.45 from that at 246 cm⁻¹ (61% Ga and 39% Se). The lowest vibration that adds 0.1 or more is at 189 cm⁻¹ (58% Se and 36% Cu), and adds 0.37. The polar vibrations' mean frequency, weighted by what each adds and taken over inverse squares, is 220 cm⁻¹. That leaves out those under 153 cm⁻¹, which together add only 0.07.", "Optical vibrations at Γ, without the longitudinal shift, in cm⁻¹: 66* (×2), 85*, 92, 99* (×2), 153* (×2), 176, 180, 185, 189*, 190* (×2), 207, 243* (×2), 246*, 246* (×2), 250. Those marked * are infrared-active. The lowest one's kinetic energy is 55% Cu and 36% Se, and the highest one's 56% Ga and 44% Se. With the field that a long polar wave brings, the highest frequency in any direction is 270 cm⁻¹, and that vibration's kinetic energy is 53% Se and 47% Ga."], "on_the_method": {"caveats": ["This tool's values are printed only as calculated, and are too unsure to count as results."]}}, "run_times": {"this_calculation": ["Our DFT code, r²SCANh DFPT Γ-point phonons with their ground state (8 atoms, 32 k-points): 6.0 min on 16 vCPUs (AMD EPYC).", "Our DFT code, r²SCAN DFPT Γ-point phonons with their ground state (8 atoms, 32 k-points): 2.5 min on 4 vCPUs (Intel Xeon).", "Our DFT code, r²SCAN DFPT Γ-point phonons with their ground state (8 atoms, 245 k-points): 3.0 min on 16 vCPUs (AMD EPYC).", "Our DFT code, r²SCANh single point (8 atoms, 75 k-points): 25 s on 16 vCPUs (AMD EPYC).", "Our DFT code, r²SCANh DFPT permittivity and Born charges with their ground state, 2 runs (8 atoms): 7.7 min (75 k-points) and 12 min (6×6×6 k-mesh) on 32 vCPUs (Intel Xeon).", "Our DFT code, r²SCAN DFPT permittivity and Born charges with their ground state (8 atoms, 75 k-points): 3.5 min on 4 vCPUs (Intel Xeon).", "Our DFT code, r²SCAN DFPT permittivity and Born charges with their ground state, 2 runs (8 atoms): 5.0 min (245 k-points, 672-point k-mesh for the field's response in a reduced basis) and 7.8 min (864 k-points, 1,728-point k-mesh for the field's response in a reduced basis) on 16 vCPUs (AMD EPYC).", "Together these used 17 vCPU-hours."]}}